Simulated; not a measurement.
{"formula": "C20H22Mo2N2O8", "space_group": "P-1", "property": "orbital make-up of the electronic states", "method": {"name": "r²SCAN+rVV10, with Löwdin's projections of the states", "program": "our DFT code", "known_error": "In our tests on 61 crystals, our DFT code and VASP agreed within 0.05 eV on a centre and 1 point on a share nine times in ten, but another choice of orbitals often changes a share by 10 to 60% of itself, and typically moves a centre by 0.1 eV, or by 0.3 for an early metal's d and 0.7 for a metal's p."}, "notes": ["Our DFT code projects the states on free atoms' orbitals, made orthogonal by Löwdin's method, and our own script averages over energy, so counts and shares are approximate.", "A shell's centre is the mean energy of the middle 80% of its filled states, over all its element's atoms, and its marks are the means around their 10% and 90% points. Its count includes its share of the bonds, so a formally empty shell has one too.", "What a shell has below the lowest energy that is counted, as in the 2s bands of N, O and F, is left out, so its count can be short.", "Energies are from the valence-band top, and states are counted down to −12 eV. A shell may have gaps between its marks, so its centre is a mean and needn't be a level. Weight in a distant band can pull a mark far out, and the centre too.", "The shares of the highest filled and the lowest empty state are means over any states that are degenerate with them. Those within 0.3 eV can differ, since a flatter band nearby can outweigh that state.", "The rest of the states lies in shells that aren't named, such as most elements' outer s, or in no orbital, as between the atoms. Most metals' empty p shells aren't projected on, so their neighbours' counts and shares take in part of that weight."], "caution": "The crystal's structure or ground state is in some doubt; see the notes after the results.", "values": {"filled_shells": {"N 2p": {"electrons_per_atom": 3.2, "centre_eV": -5.26, "lower_mark_eV": -8.8, "upper_mark_eV": -2.6}, "H 1s": {"electrons_per_atom": 0.6, "centre_eV": -6.91, "lower_mark_eV": -9.8, "upper_mark_eV": -5.0}, "Mo 4d": {"electrons_per_atom": 4.5, "centre_eV": -1.96, "lower_mark_eV": -7.1, "upper_mark_eV": 0.0}, "C 2p": {"electrons_per_atom": 2.5, "centre_eV": -6.54, "lower_mark_eV": -9.3, "upper_mark_eV": -3.2}, "O 2p": {"electrons_per_atom": 4.7, "centre_eV": -5.65, "lower_mark_eV": -9.5, "upper_mark_eV": -3.3}}, "shares_within_0.3_eV_of_the_valence_band_top_percent": {"Mo 4d": 69, "C 2p": 14, "N 2p": 6, "H 1s": 2, "O 2p": 2, "the rest": 7}, "shares_within_0.3_eV_of_the_conduction_band_bottom_percent": {"C 2p": 75, "N 2p": 19, "Mo 4d": 3, "the rest": 3}, "shares_of_the_highest_filled_state_percent": {"Mo 4d": 75, "C 2p": 21, "H 1s": 3, "the rest": 1}, "shares_of_the_lowest_empty_state_percent": {"C 2p": 76, "N 2p": 19, "Mo 4d": 1, "the rest": 3}}, "structure": {"cell": {"a": 7.475, "b": 8.306, "c": 9.578, "alpha": 99.14, "beta": 112.93, "gamma": 102.27}, "sites": [["N", "2i", 0.2499, 0.1902, 0.29], ["H", "2i", -0.0142, 0.118, 0.0838], ["H", "2i", 0.0445, 0.5047, 0.8284], ["H", "2i", 0.0824, 0.4577, 0.356], ["H", "2i", 0.1355, 0.2797, 0.9417], ["H", "2i", 0.2218, 0.5819, 0.273], ["H", "2i", 0.2991, 0.8633, 0.176], ["H", "2i", 0.2996, 0.5367, 0.6328], ["H", "2i", 0.3204, 0.4065, 0.8388], ["H", "2i", 0.3817, 0.7849, 0.035], ["H", "2i", 0.4028, 1.0032, 0.0837], ["H", "2i", 0.4745, 0.7239, 0.5146], ["Mo", "2i", 0.0605, 0.0714, 0.4388], ["C", "2i", 0.0579, 0.7108, 0.3671], ["C", "2i", 0.083, 0.552, 0.2891], ["C", "2i", 0.1454, 0.1935, 0.1412], ["C", "2i", 0.23, 0.287, 0.063], ["C", "2i", 0.3789, 0.0733, 0.7404], ["C", "2i", 0.4124, 0.8931, 0.1315], ["C", "2i", 0.4339, 0.3902, 0.1438], ["C", "2i", 0.446, 0.2842, 0.3661], ["C", "2i", 0.4646, 0.499, 0.9235], ["C", "2i", 0.4578, 0.6134, 0.7004], ["O", "2i", 0.0191, 0.2967, 0.5353], ["O", "2i", 0.1069, 0.8488, 0.3311], ["O", "2i", 0.2255, 0.9833, 0.7508], ["O", "2i", 0.3566, 0.1355, 0.6235]], "relaxed_in": "r²SCAN+rVV10", "starting_structure": "a measured one from the Crystallography Open Database"}, "ground_state": {"method": "r²SCAN+rVV10", "program": "our DFT code", "energy_above_hull_meV_per_atom": 191, "magnetic_order": "none"}, "notes_on_the_results": {"notes": ["The remaining notes are on the crystal's structure and ground state.", "At its size, the gap in r²SCAN+rVV10 is typically 20 to 40% too narrow, by our tests, and can be under half the real one."]}, "run_times": {"this_property": ["Our DFT code, r²SCAN+rVV10 single point with density of states (54 atoms, 80 k-points, 441-point k-mesh for the density of states): 2.4 min on 16 vCPUs (AMD EPYC)."]}}